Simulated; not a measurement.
{"formula": "MnP2O7", "space_group": "P2_1", "property": "lattice thermal conductivity", "of": {"temperature_K": 600}, "method": {"name": "the phonons' Boltzmann equation with three-phonon, four-phonon and isotope scattering but none by spins, and wave-like tunnelling between branches, on forces from r²SCAN+U", "program": "The DFT code, phono3py 4.13 and FourPhonon 1.3, with our own scripts for the force constants", "known_error": "In our test of r²SCAN near 300 K on 44 crystals that are bonded in three dimensions, it lay typically 13% above single crystals' measured values and 50% above polycrystals', and one in ten was off by a factor of 2. None of those was a metal or a magnet, or held hydrogen."}, "notes": ["The crystal is taken as perfectly ordered, and any mixing of its elements on one kind of site, as in a solid solution, would usually lower the conductivity, and greatly if their masses differ widely.", "The conductivity is a mean over directions, for the perfect lattice as it is at 0 K, whether or not that survives to this temperature.", "The force constants were fitted to the forces in 70 randomly displaced supercells, with Born charges found by perturbation theory with PBEsol+U, on the crystal as relaxed in that, with a U of 3.9 eV on Mn.", "The forces are those of the antiferromagnetic state that was calculated, at 0 K. Heat that the spins carry is left out, and so is their scattering of phonons. That scattering would lower the lattice's part, above all where the spins are disordered. In our test at 300 K, MnF₂, MnO and MnTe, and NiO and Fe₂O₃ with a U, came out at 0.7 to 1.4 times their measured conductivities, but Cr₂O₃ at 3.4 times.", "The strongest bonds set the cubic forces' share, which says little of a loosely held atom.", "The carriers' medians are weighted by the heat that each mode carries, and that of the free path needn't be the product of the other two. These medians follow whichever modes still carry the heat, so more scattering can raise them.", "Branches are counted from the lowest at each wavevector.", "The phonons' mesh has 315 wavevectors, and a listed mode's share of the heat is that of all its equivalent wavevectors together. The modes nearest Γ also stand for the longer waves that the mesh misses, so their shares, and those of the lowest frequencies, depend on the mesh. The four-phonon rates are sampled at random, so the lifetime and share of a mode that is scattered mostly that way can be far off.", "Tunnelling between branches is in the conductivity, and is left out of the shares of the heat and of the medians.", "An element's sites are numbered in the order in which the structure lists them.", "The heat capacity and the diffusivity too are the vibrations' alone.", "Wavevectors q are in the reciprocal axes of the conventional cell.", "The remaining notes are on the crystal's structure and ground state.", "A real form can lie above another if it is made at high pressure or temperature. DFT can also misrank two forms, as r²SCAN puts rutile above anatase, and hcp Co above bcc.", "In our tests on oxides, the gap in r²SCAN with a U missed measured ones by 0.5 eV on average, and was about as often too wide as too narrow.", "r²SCAN+U can choose the wrong magnetic order, or give one to a crystal that really has none."], "caution": "The crystal's structure or ground state is in some doubt; see the notes after the results.", "structure": {"cell": {"a": 4.697, "b": 7.716, "c": 6.842, "beta": 106.19}, "sites": [["Mn", "2a", 0.2205, 0, 0.229], ["P", "2a", 0.2253, 0.7344, 0.6035], ["P", "2a", 0.391, 0.3186, 0.0066], ["O", "2a", 0.0521, 0.1889, 0.3341], ["O", "2a", 0.1306, 0.8382, 0.4092], ["O", "2a", 0.1516, 0.4548, 0.9574], ["O", "2a", 0.2794, 0.1342, 0.0156], ["O", "2a", 0.4082, 0.8158, 0.1341], ["O", "2a", 0.4142, 0.5746, 0.5943], ["O", "2a", 0.4173, 0.866, 0.7683]], "relaxed_in": "r²SCAN+U (U = 1.7 eV on Mn)", "starting_structure": "a calculated one from the Materials Project"}, "values": {"conductivity_W_per_m_K": 2.6, "conductivity_by_axis_W_per_m_K": {"a": 3.3, "b": 2.1, "c": 2.7}, "principal_conductivities_W_per_m_K": [2.1, 2.1, 3.6], "isotopically_pure_conductivity_W_per_m_K": 2.6, "conductivity_in_100_nm_grains_W_per_m_K": 2.3, "conductivity_by_axis_within_one_100_nm_grain_W_per_m_K": {"a": 2.9, "b": 1.9, "c": 2.3}, "frequency_below_which_heat_is_carried_in_100_nm_grains_cm-1": {"50%": 95, "90%": 345}, "percent_of_heat_by_the_lowest_three_branches_in_100_nm_grains": 56, "lattice_thermal_diffusivity_mm2_per_s": 0.88, "isochoric_heat_capacity_MJ_per_m3_K": 2.95, "heat_carriers": {"median_free_path_nm": 8.6, "median_speed_km_per_s": 3.4, "median_lifetime_ps": 2.2, "percent_of_heat_capacity_that_carries_half_the_heat": 0.81}, "frequency_below_which_heat_is_carried_cm-1": {"50%": 79, "90%": 314}, "percent_of_heat_by_frequency_cm-1": {"0 to 50": 21, "50 to 100": 38, "100 to 150": 15, "150 to 200": 8, "200 to 250": 4, "250 to 300": 4, "300 to 350": 3, "350 to 400": 2, "400 to 450": 1, "over 450": 5}, "percent_of_heat_by_branch": {"1": 17, "2": 25, "3": 20, "4": 5, "5": 4, "6": 3, "7 to 60": 25}, "modes_that_carry_the_most_heat": [{"branch": 3, "at": "q = (1/9, 0, 0)", "equivalent_wavevectors": 2, "frequency_cm-1": 59, "speed_km_per_s": 7.3, "lifetime_ps": 8.6, "percent_of_heat": 4.8}, {"branch": 2, "at": "q = (0, 1/5, 0)", "equivalent_wavevectors": 2, "frequency_cm-1": 50, "speed_km_per_s": 5.5, "lifetime_ps": 12, "percent_of_heat": 4.1}, {"branch": 3, "at": "q = (0, 0, 1/7)", "equivalent_wavevectors": 2, "frequency_cm-1": 47, "speed_km_per_s": 6.5, "lifetime_ps": 9.0, "percent_of_heat": 3.3}, {"branch": 1, "at": "q = (0, 0, 1/7)", "equivalent_wavevectors": 2, "frequency_cm-1": 26, "speed_km_per_s": 3.8, "lifetime_ps": 22, "percent_of_heat": 2.7}, {"branch": 2, "at": "q = (1/9, 1/5, 0)", "equivalent_wavevectors": 4, "frequency_cm-1": 51, "speed_km_per_s": 4.6, "lifetime_ps": 6.0, "percent_of_heat": 2.3}, {"branch": 2, "at": "q = (1/9, 0, −1/7)", "equivalent_wavevectors": 2, "frequency_cm-1": 53, "speed_km_per_s": 5.3, "lifetime_ps": 7.6, "percent_of_heat": 2.2}, {"branch": 2, "at": "q = (1/9, 0, 0)", "equivalent_wavevectors": 2, "frequency_cm-1": 36, "speed_km_per_s": 4.9, "lifetime_ps": 8.4, "percent_of_heat": 2.1}, {"branch": 1, "at": "q = (1/9, 0, −1/7)", "equivalent_wavevectors": 2, "frequency_cm-1": 37, "speed_km_per_s": 4.0, "lifetime_ps": 14, "percent_of_heat": 2.1}], "heat_capacity_weighted_anharmonic_linewidth_percent_of_frequency": 3.0, "cubic_forces_at_classical_thermal_displacements_percent_of_harmonic": 18, "four_phonon_percent_of_heat_carrying_phonons_scattering": 28, "tunnelling_percent_of_conductivity": 24}, "ground_state": {"method": "r²SCAN+U", "program": "dft", "energy_above_hull_meV_per_atom": 10, "magnetic_order": "antiferromagnetic"}, "notes_on_the_results": {"notes": ["The direction of the lowest principal value lies 23° from the normal to a and b.", "The conductivity would be 39% higher without four-phonon scattering, and 1% lower in the relaxation-time approximation.", "Our own correction for the longest sound waves, which phono3py's mesh samples poorly, gives 12% of the conductivity.", "The grains' walls are taken to scatter every phonon. The conductivity in grains includes 0.64 W/(m K) of tunnelling, which was calculated again with the walls' scattering added to the modes' widths. The values by axis within one grain include tunnelling.", "Tunnelling isn't calculated again for the mean values without four-phonon scattering and with one isotope of each element, but is held at 0.63 W/(m K).", "By the fitted force constants, the lowest optical mode at Γ is 80 cm⁻¹, with 68% of its kinetic energy on O (18% on O2 and 17% on O5) and 26% on P (14% on P2 and 12% on P1); and the lowest mode of the waves that double the cell, at q = (0, 1/2, 0), is 67 cm⁻¹, with 68% of its kinetic energy on O (18% on O5 and 11% on O3), 19% on P (10% on P2) and 14% on Mn. A mode can be low because its atoms are heavy, so these shares needn't show which atom is held most loosely.", "A separate calculation of its harmonic spectrum, by frozen waves, found no imaginary mode at its own wavevectors.", "The remaining notes are on the crystal's structure and ground state.", "The crystal lies 10 meV per atom above another structure of this formula, one from the Materials Project in space group P-1."]}, "run_times": {"this_property": ["Drawing of randomly displaced supercells: 5 s on 4 vCPUs (AMD EPYC).", "r²SCAN+U single point, 74 runs (spin-polarised): from 14 s (120 atoms, 3 k-points) to 2.4 min (200 atoms, 6 k-points) on 16 vCPUs, summing to 54 min.", "PBEsol+U single point, 2 runs (40 atoms, spin-polarised): 16 s (24 k-points) and 29 s (84 k-points) on 16 vCPUs (Intel Xeon).", "PBEsol+U relaxation (40 atoms, 24 k-points, spin-polarised, 7 steps): 49 s on 16 vCPUs (Intel Xeon).", "PBEsol+U single point with band energies, 3 runs (40 atoms, 84 k-points, spin-polarised): from 31 s (bands at 10 k-points) to 84 s (bands at 53 k-points) on 16 vCPUs (Intel Xeon), summing to 3.3 min.", "PBEsol+U DFPT permittivity and Born charges with their ground state (40 atoms, 30 k-points, further k-points of its own for the field's response, spin-polarised): 2.2 min on 16 vCPUs (Intel Xeon).", "phono3py and FourPhonon, phonon Boltzmann transport with three-phonon scattering and randomly sampled four-phonon processes, after a fit of force constants to given forces (20 atoms, 315 three-phonon q-points): 15 min on 16 vCPUs (AMD EPYC).", "Together these used 20 vCPU-hours."]}}